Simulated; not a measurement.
{"formula": "TlBi(SO4)2", "space_group": "R-3", "property": "band gap", "method": {"name": "HSE06, without phonons or spin–orbit coupling, but for the values that name the coupling", "program": "dft", "known_error": "In our tests on 56 compounds of Tl, Pb or Bi, HSE06 without spin–orbit coupling missed the measured gap by 0.5 eV on average, and was usually too wide."}, "notes": ["The change that spin–orbit coupling makes to the gap is from HSE06 made self-consistent with it.", "In our tests on 16 gaps under 4 eV, HSE06 with the coupling was 0.2 eV narrower than measured on average, and it can be 1 eV narrower in an ionic crystal.", "Coordinates of k are in the reciprocal axes of the conventional cell."], "values": {"band_gap_eV": 5.54, "gap_type": "indirect, but nearly direct", "valence_top_at": "Γ", "conduction_bottom_at": "zone-boundary point k = (0, 0.5, 1)", "least_direct_gap_eV": 5.57, "least_direct_gap_at": "Γ", "band_gap_with_spin_orbit_eV": 4.35, "gap_type_with_spin_orbit": "direct, or nearly so", "least_direct_gap_with_spin_orbit_eV": 4.35}, "structure": {"cell": {"a": 5.114, "c": 24.603}, "sites": [["Tl", "3a", 0, 0, 0], ["Bi", "3b", 0, 0, 0.5], ["S", "6c", 0, 0, 0.2451], ["O", "6c", 0, 0, 0.304], ["O", "18f", -0.0066, 0.2705, 0.2237]], "relaxed_in": "r²SCAN", "starting_structure": "a calculated one from the Alexandria database"}, "ground_state": {"method": "r²SCAN", "program": "dft", "energy_above_hull_meV_per_atom": 20, "band_gap_eV": 4.75, "band_gap_with_spin_orbit_eV": 3.6, "magnetic_order": "none"}, "notes_on_the_results": {"notes": ["The remaining notes are on the crystal's structure and ground state.", "The crystal lies 20 meV per atom above another structure of this formula, in space group C2/c."]}, "run_times": {"this_property": ["HSE06 single point (12 atoms, 32 k-points): 10 s on 16 vCPUs (Intel Xeon).", "HSE06 single point with band energies (12 atoms, 25 k-points, bands at 1 k-point): 5 s on 16 vCPUs (AMD EPYC).", "HSE06+SOC single point with band energies (12 atoms, 25 k-points, bands at 1 k-point): 71 s on 16 vCPUs (Intel Xeon).", "Together these used 23 vCPU-minutes."]}}